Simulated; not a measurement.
{"title": "Selective deposition: the packing of a layer of BuSH [butanethiol] on a disordered RuO₂ layer on Ru(0001), with 3.8 OH per nm² (a model of ruthenium's native oxide)", "series": [{"series": "Selective deposition: a layer of BuSH [butanethiol] on each surface", "what_changes": "the surface"}, {"series": "Selective deposition: a layer of each inhibitor on a disordered RuO₂ layer on Ru(0001), with 3.8 OH per nm² (a model of ruthenium's native oxide)", "what_changes": "the inhibitor"}], "layer": "a layer of C₄H₉S from BuSH, held by S–Ru bonds, in place of some of the face's OH", "equation": "BuSH + OH* → C₄H₉S* + H₂O", "notation": "A star marks what is bound to the surface.", "method": {"slab": "The slab has 3 atomic layers of the metal, of which the lowest is held at the bulk's places, under 16 formula units of RuO₂ that a learned potential cooled from 1400 K. r²SCAN+rVV10 chose the places of three split water molecules, and then relaxed shaken forms and the potential's annealed ones, until 60 further shakes gained under 0.02 eV. For this record DFT relaxed all but the 25 held atoms of the slab's 132 (Ru₉₁H₆O₃₅), in a periodic cell of 13.49 by 13.49 Å at 120° (1.57 nm²) that is 30 Å high.", "dft": "Plane-wave PAW DFT, with a cutoff of 540 eV (around which the plane waves fade out), the single k-point (0.25, 0.25), Gaussian smearing of 0.2 eV and a dipole correction. Each gas is one molecule in a box, at the same cutoff. Structures were converged on r²SCAN+rVV10's own forces, nearly always to 0.04 eV/Å, and to 0.1 unless a doubt says otherwise, by our optimiser, in which a learned potential only chooses the next point. Each energy is then a single point with a search for lower electronic states, magnetic ones included. The values in optB88-vdW, rev-vdW-DF2 and RPBE are such single points on r²SCAN+rVV10's structures, and not those methods' own minima or saddles. RPBE has no dispersion term, so can put a state that dispersion binds, as it does a large adsorbed molecule, far too high.", "form": "Its form is the product of a first reaction on the clean face: condensation of its S–H with the face's O–H group. Our rule on r²SCAN+rVV10's rates picked it as the likeliest to last, of the forms that were calculated.", "search": "Molecules were added one at a time, from 475 starts in all, which the potential PET-MAD (PET-MAD-S 1.6, learned from r²SCAN without spin), with D3(BJ) added, relaxed and ranked. In that search each took the lowest site that was left, and the earlier ones kept theirs, though DFT may have preferred other sites at each coverage. The best were also annealed from 450 K with a second learned potential. At each listed coverage DFT took a few steps from the best few of each search, and relaxed the lowest. A lower packing may exist."}, "known_errors": ["This method's transition states missed our check against measurements: r²SCAN+rVV10 put 18 of 19, mostly of small molecules on silicon and metals, lower against the gas than experiments do, and was off by 0.38 eV on average (76% of their mean size, or 3.7 decades in a rate at 250 °C), and rev-vdW-DF2 by 0.30 eV (59%). A second check judged r²SCAN+rVV10's mean errors by pass marks that we fixed beforehand. Its measurements are mostly of small molecules, and its desorptions mostly of weakly bound ones, near 200 K. The 55 free-energy barriers to desorption from metals were 22% off, mostly too high, which passes, but is no better than guessing one value for all (rev-vdW-DF2 was 30% off, mostly too low, and misses). Without Au and Ag r²SCAN+rVV10's error is 32%, which would miss. The 31 on bare oxides and graphite were 18% off, which passes (rev-vdW-DF2 was 29% off, and misses). The 20 prefactors of desorption were 1.5 decades off, mostly too high, which only just passes, but is no better than guessing one value for all. The 16 free-energy barriers to a first reaction on metals were 26% off, mostly too low, which misses (rev-vdW-DF2 was 26% off, mostly too low, and misses). The 14 free-energy barriers to a layer's decomposition on metals were 51% off, mostly too high, which misses, and is no better than guessing one value for all (rev-vdW-DF2 was 50% off, and misses). The worst was four times too high, in a perfect layer that left its fragments no free site, and 3 more layers gave no value. The 10 chances that a precursor reacts at a collision were 4.2 decades off, too high in 8, which misses, and is no better than guessing one value for all (rev-vdW-DF2 was 4.0 decades off, too high in 8, and misses). About half of those references are our estimates from the dose that saturates a face, whereas the calculation is for its best site. The 12 chances that H₂ or CH₄ reacts at a collision with a metal were 1.6 decades off, too high in 12, which passes (rev-vdW-DF2 was 1.0 decades off, too high in 10, and passes). The 43 full layers' densities were 27% off, which misses. On metals the outcome was right for 42 of 43 molecules that react on heating, and 18 of 27 that leave whole, which misses. Another 5 of its slowest cases hadn't ended. No rate was checked for a precursor of Mo, Ru or Hf, on a native oxide, or for any precursor on a layer.", "Of 30 random early layers that were searched again, twice as hard and from another seed, 28 (nine on conductors) were compared in r²SCAN+rVV10, as the other two had since been given another form. The full layer's count changed in 10 (36%), by one molecule in seven and by two in three, so its density is rough. At the same coverage the mean energy of adding moved by 0.05 eV on average (4% of its mean size), either way. The first molecule's moved by over 0.1 eV in five, and by 0.69 eV (32%) at most.", "This is one patch of 1.6 nm², whose sites differ from each other and from other patches', and it has many forms of much the same energy. Its thickness and oxygen content were set, and not calculated. In r²SCAN+rVV10 some of its Ru have weak moments, which weren't checked against a measurement.", "Every molecule takes one form, that of the first on the clean face, and counts only if it lies about as close to the face as that. Later reactions, such as further bonds to the face or cross-links, are left out, as are the barriers to adding each molecule. The cell holds a whole number of molecules, so the density comes in steps of 0.63 per nm². A real layer has disorder and gaps that so small a cell can't show.", "Energies are electronic ones, extrapolated to no smearing, with no zero-point, thermal or entropy terms and no spin–orbit coupling. They hold for this slab and coverage, and the slab's size wasn't varied for this case.", "These are calculated steps on ideal slabs, and no forecast of whether or where a film grows, even where the methods agree. A rule that we built on such steps called 22 of 50 published cases of selective deposition rightly (44%), where always saying “no selectivity” gets 25."], "doubts": ["Some of these results are doubtful; see the notes after them."], "coverages": {"about": "An energy of adding is the equation's, for each molecule that was added since the row before, and is negative where that is favourable. Heights are those of each molecule's top atom above the clean face's four highest heavy atoms. The hidden share and the widest opening (a circle's diameter) are of the molecules' van der Waals spheres, seen from straight above. The spacing is the mean distance to the nearest molecule's foot. Charges are Bader's, for each molecule's largest fragment. All but the energies are r²SCAN+rVV10's.", "in_order": [{"molecules": 0, "per_nm2": 0.0, "protons_on_the_face": {"O–H": 6}, "dipole_e_Å": -0.24, "cell's_moment_muB": 3.8, "work_function_eV": 5.54}, {"molecules": 1, "per_nm2": 0.6, "energy_of_adding_eV": {"r²SCAN+rVV10": -1.6, "rev-vdW-DF2": -1.51, "optB88-vdW": -1.59, "RPBE": -0.68}, "bonds_to_the_face": {"S–Ru": {"for_each_molecule": 2.0, "mean_Å": 2.4}}, "heights_Å": [3.3], "spacing_Å": 13.5, "hidden_share": 0.2, "widest_opening_Å": 9.2, "charge_e": -0.04, "protons_on_the_face": {"O–H": 5}, "dipole_e_Å": 0.07, "cell's_moment_muB": 3.6, "work_function_eV": 5.19}, {"molecules": 2, "per_nm2": 1.3, "bonds_to_the_face": {"S–Ru": {"for_each_molecule": 2.0, "mean_Å": 2.36}}, "heights_Å": [3.3, 3.8], "spacing_Å": 5.5, "hidden_share": 0.4, "widest_opening_Å": 7.3, "charge_e": -0.06, "protons_on_the_face": {"O–H": 4}, "dipole_e_Å": 0.26, "cell's_moment_muB": 3.9, "work_function_eV": 4.97}, {"molecules": 3, "per_nm2": 1.9, "bonds_to_the_face": {"S–Ru": {"for_each_molecule": 2.0, "mean_Å": 2.36}}, "heights_Å": [3.2, 3.3, 3.9], "spacing_Å": 5.1, "hidden_share": 0.59, "widest_opening_Å": 5.8, "charge_e": -0.08, "protons_on_the_face": {"O–H": 3}, "dipole_e_Å": 0.38, "cell's_moment_muB": 3.4, "work_function_eV": 4.84}, {"molecules": 4, "per_nm2": 2.5, "bonds_to_the_face": {"S–Ru": {"for_each_molecule": 2.0, "mean_Å": 2.36}}, "heights_Å": [3.1, 3.3, 3.8, 4.5], "spacing_Å": 4.5, "hidden_share": 0.74, "widest_opening_Å": 3.1, "charge_e": -0.08, "protons_on_the_face": {"O–H": 2}, "dipole_e_Å": 0.56, "cell's_moment_muB": 0.8, "work_function_eV": 4.62}, {"molecules": 5, "per_nm2": 3.2, "bonds_to_the_face": {"S–Ru": {"for_each_molecule": 2.0, "mean_Å": 2.36}}, "heights_Å": [4.0, 4.2, 4.3, 4.4, 4.6], "spacing_Å": 3.9, "hidden_share": 0.87, "widest_opening_Å": 3.0, "charge_e": -0.09, "protons_on_the_face": {"O–H": 1}, "dipole_e_Å": 0.82, "cell's_moment_muB": 2.9, "work_function_eV": 4.33}, {"molecules": 6, "per_nm2": 3.8, "is": "the full layer", "bonds_to_the_face": {"S–Ru": {"for_each_molecule": 2.0, "mean_Å": 2.36}}, "heights_Å": [4.2, 4.2, 4.3, 4.5, 4.8, 6.3], "spacing_Å": 3.5, "hidden_share": 0.94, "widest_opening_Å": 1.3, "charge_e": -0.12, "dipole_e_Å": 1.01, "cell's_moment_muB": 3.0, "work_function_eV": 4.12}]}, "full_layer": {"criterion": "By our own criterion the layer is full once further molecules would each gain over 1.0 eV less than the first, on average. That includes 0.1 eV, as its first molecule lies deeper than in the separate calculation on the clean face. The rest is, roughly and within bounds of our own, how much more weakly a molecule could bind and still be taken up and stay at 200 °C.", "molecules": 6, "per_nm2": 3.8, "beyond": "The search saw no open site left of the sort that this form needs.", "count_by_each_method_among_the_listed_coverages": {"r²SCAN+rVV10": 6, "rev-vdW-DF2": 6, "optB88-vdW": 6, "RPBE": 6}}, "values": [{"quantity": "the energy of adding the first molecule", "eV": {"r²SCAN+rVV10": -1.6, "rev-vdW-DF2": -1.51, "optB88-vdW": -1.59, "RPBE": -0.68}, "agreement": "The slab's 3 methods with dispersion agree on the sign, and span 0.09 eV, or 6% of r²SCAN+rVV10's value. RPBE, without dispersion, has the same sign as r²SCAN+rVV10."}, {"quantity": "the mean energy of adding a molecule, up to the full layer", "eV": {"r²SCAN+rVV10": -1.26, "rev-vdW-DF2": -1.22, "optB88-vdW": -1.31, "RPBE": -0.37}, "agreement": "The slab's 3 methods with dispersion agree on the sign, and span 0.09 eV, or 7% of r²SCAN+rVV10's value. RPBE, without dispersion, has the same sign as r²SCAN+rVV10."}], "notes": ["optB88-vdW's values are less sure, since the program warned of the cell with 5 molecules, the cell with 6 molecules and the layer with a hole (unconfirmed state).", "In optB88-vdW the atoms' moments differ much from r²SCAN+rVV10's in the clean slab, the cell with 1 molecule, the cell with 2 molecules, the cell with 3 molecules, the cell with 4 molecules, the cell with 5 molecules, the cell with 6 molecules and the layer with a hole.", "rev-vdW-DF2's values are less sure, since the program warned of the cell with 5 molecules, the cell with 6 molecules and the layer with a hole (unconfirmed state).", "In rev-vdW-DF2 the atoms' moments differ much from r²SCAN+rVV10's in the clean slab, the cell with 1 molecule, the cell with 2 molecules, the cell with 3 molecules, the cell with 4 molecules, the cell with 5 molecules, the cell with 6 molecules and the layer with a hole.", "RPBE's values are less sure, since the program warned of the cell with 5 molecules, the cell with 6 molecules and the layer with a hole (unconfirmed state).", "In RPBE the atoms' moments differ much from r²SCAN+rVV10's in the clean slab, the cell with 1 molecule, the cell with 2 molecules, the cell with 3 molecules, the cell with 4 molecules, the cell with 5 molecules, the cell with 6 molecules and the layer with a hole."], "structure": {"about": "The full layer as r²SCAN+rVV10 relaxed it, in Å, without the hydrogens on carbon. The vacuum lies along +z.", "cell_in_the_plane": [[13.49, 0.0], [-6.74, 11.68]], "molecules": ["C -3.64 8.84 18.21; C -4.66 9.54 17.31; C -4.04 10.62 16.42; C -3.13 10.04 15.35; S -2.51 11.38 14.28", "C 9.16 -0.42 18.01; C 9.82 -0.93 16.74; C 11.33 -0.70 16.74; C 11.97 -1.11 15.41; S 13.11 0.15 14.76", "C -3.09 14.12 18.39; C -1.71 14.58 17.91; C -1.21 13.76 16.74; C 0.14 14.23 16.23; S 0.77 13.10 14.95", "C 7.91 5.50 18.45; C 9.29 4.94 18.11; C 9.69 5.24 16.68; C 10.95 4.53 16.23; S 10.66 2.75 15.95", "C 0.06 8.22 18.06; C 0.37 6.74 17.92; C 0.81 6.40 16.50; C 1.41 5.01 16.40; S 2.34 4.62 14.87", "C 3.83 7.53 20.08; C 4.27 6.64 18.92; C 4.11 7.34 17.58; C 4.60 6.50 16.42; S 4.33 7.29 14.78"], "atoms_of_the_face_that_they_are_bonded_to": "Ru -0.86 10.45 12.82; Ru -3.88 11.51 12.37; Ru 9.40 2.48 13.98; Ru 6.54 11.39 12.41; Ru 5.76 6.09 13.38; Ru 2.64 6.40 13.36; Ru 0.82 4.41 13.17; Ru 11.82 2.01 14.01; Ru 7.03 2.34 12.90"}, "notes_on_the_results": {"doubts": ["Its first molecule's energy is -1.60 eV in r²SCAN+rVV10, where the separate calculation of its reactions on the clean face gave -1.05, at another site or in another pose or cell.", "The program warned of the cell with 4 molecules (changed order).", "The program warned of the cell with 5 molecules (changed order).", "The program warned of the cell with 6 molecules (changed order, unconfirmed state)."]}, "run_times": ["search for a layer's packing with the learned potential PET-MAD and D3(BJ), 7 runs (146 to 230 atoms): 4 to 543 s each on 32 vCPUs (AMD EPYC, Intel Xeon).", "r²SCAN+rVV10 relaxation, with the learned potential PET-MAD choosing the steps (132 atoms): 1,565 s on 16 vCPUs (AMD EPYC).", "r²SCAN+rVV10 single point, with a search for lower electronic states, 9 runs (132 to 204 atoms): 1,086 to 4,998 s each on 16 vCPUs (AMD EPYC, Intel Xeon).", "anneals by molecular dynamics, and relaxations with a learned potential, and not DFT, 6 runs (144 to 204 atoms): 42 to 143 s each on one shared H100.", "a run of the DFT code that needed more memory, 32 runs (132 to 204 atoms): 1,163 to 8,430 s each on 16 vCPUs (AMD EPYC, Intel Xeon).", "r²SCAN+rVV10 start of a relaxation, with the learned potential PET-MAD choosing the steps, 29 runs (144 to 204 atoms): 809 to 6,974 s each on 32 vCPUs (AMD EPYC, Intel Xeon).", "r²SCAN+rVV10 start of a relaxation, with the learned potential PET-MAD choosing the steps (156 atoms): 3,009 s on 16 vCPUs (Intel Xeon).", "r²SCAN+rVV10 relaxation, with the learned potential PET-MAD choosing the steps, 3 runs (132 to 204 atoms): 1,208 to 1,998 s each on 32 vCPUs (Intel Xeon).", "r²SCAN+rVV10 relaxation of a molecule in the DFT code, with the learned potential PET-MAD choosing the steps, 2 runs (3 to 15 atoms): 21 to 24 s each on 8 vCPUs (AMD EPYC).", "r²SCAN+rVV10 single point of a molecule in the DFT code, with a search for lower electronic states, 2 runs (3 to 15 atoms): 25 to 27 s each on 8 vCPUs (AMD EPYC, Intel Xeon).", "search for a layer's weakest molecule with the learned potential PET-MAD and D3(BJ) (216 atoms): 186 s on 16 vCPUs (AMD EPYC).", "rev-vdW-DF2 single point, with a search for lower electronic states, 7 runs (132 to 204 atoms): 769 to 4,126 s each on 16 vCPUs (AMD EPYC, Intel Xeon).", "optB88-vdW single point, with a search for lower electronic states, 7 runs (132 to 204 atoms): 854 to 3,403 s each on 16 vCPUs (AMD EPYC, Intel Xeon).", "RPBE single point, with a search for lower electronic states, 7 runs (132 to 204 atoms): 624 to 1,662 s each on 16 vCPUs (AMD EPYC, Intel Xeon).", "rev-vdW-DF2 single point of a molecule in the DFT code, with a search for lower electronic states, 2 runs (3 to 15 atoms): 15 to 24 s each on 8 vCPUs (AMD EPYC).", "optB88-vdW single point of a molecule in the DFT code, with a search for lower electronic states, 2 runs (3 to 15 atoms): 12 to 21 s each on 8 vCPUs (AMD EPYC).", "RPBE single point of a molecule in the DFT code, with a search for lower electronic states, 2 runs (3 to 15 atoms): 7 to 12 s each on 8 vCPUs (AMD EPYC)."]}